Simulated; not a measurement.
{"formula": "V9O22", "space_group": "P2_1", "property": "electric field gradients and quadrupole couplings", "method": {"name": "r²SCAN+U (U = 1 eV on V)", "program": "dft", "known_error": "In our tests on 74 crystals, none a known magnet or with a U, 83 quadrupole couplings lay typically 10% from the measured ones, but small ones can be far off, and in four salts with nearly degenerate d orbitals Fe's Mössbauer splittings were mostly 1.6 to 3 times too large."}, "notes": ["The gradients are for atoms at rest. Vzz is the tensor's principal value of largest size. A coupling is the size of eQVzz/h, for the isotope's tabulated quadrupole moment Q (Stone, IAEA, INDC(NDS)-0833, 2021). A site's number counts its element's sites in the structure's order.", "The gradients are those of the magnetic state, whose order, uneven filling of the orbitals or slight distortion can give a site a gradient or an asymmetry that the structure's symmetry forbids. Where it makes a site's atoms differ, the largest is given. An NQR line leaves out the hyperfine field of that order, which would split it.", "The remaining notes are on the crystal's structure and ground state.", "r²SCAN+U can choose the wrong magnetic order, or give one to a crystal that really has none.", "A U can give moments to a compound with one d electron that really has none, as it does the metal SrVO₃, and VO₂, whose ions really pair."], "caution": "Some of these results are doubtful; see the notes after them.", "structure": {"cell": {"a": 5.501, "b": 9.693, "c": 14.1, "beta": 91.37}, "sites": [["V", "2a", -0.0168, 0, 0.2468], ["V", "2a", 0.2224, 0.7123, 0.6023], ["V", "2a", 0.1756, 0.7358, 0.1087], ["V", "2a", 0.3381, 0.2276, 0.7513], ["V", "2a", 0.2356, 0.402, 0.0403], ["V", "2a", 0.2462, 0.0196, 0.4633], ["V", "2a", 0.1997, 0.6778, 0.3888], ["V", "2a", 0.314, 0.7037, 0.8965], ["V", "2a", 0.4993, 0.9283, 0.7411], ["O", "2a", -0.0241, 0.7617, 0.3314], ["O", "2a", 0.0491, 0.1562, 0.8437], ["O", "2a", 0.0096, 0.7902, 0.6512], ["O", "2a", 0.0236, 0.6123, 0.4964], ["O", "2a", 0.0369, 0.6305, 0.831], ["O", "2a", 0.0277, 0.8134, 0.9964], ["O", "2a", 0.2334, 0.5563, 0.6611], ["O", "2a", 0.1891, 0.8822, 0.1703], ["O", "2a", 0.229, 0.0261, 0.3441], ["O", "2a", 0.2461, 0.5778, 0.0044], ["O", "2a", 0.2713, 0.3849, 0.7966], ["O", "2a", 0.2497, 0.843, 0.4918], ["O", "2a", 0.2453, 0.4039, 0.1583], ["O", "2a", 0.2945, 0.0405, 0.6971], ["O", "2a", 0.2398, 0.5357, 0.3262], ["O", "2a", 0.303, 0.8588, 0.8301], ["O", "2a", 0.5048, 0.6029, 0.5006], ["O", "2a", 0.5152, 0.8105, 0.9926], ["O", "2a", 0.496, 0.7979, 0.6635], ["O", "2a", 0.5303, 0.2659, 0.6606], ["O", "2a", 0.4594, 0.6566, 0.1664], ["O", "2a", 0.4771, 0.1211, 0.1503]], "relaxed_in": "r²SCAN+U (U = 1 eV on V)", "starting_structure": "a calculated one from the Materials Project"}, "values": {"sites": {"V1": {"Vzz_1e21_V_per_m2": 11.3, "asymmetry": 0.18, "Vzz_axis": "at 18° to its shortest bond (to O)", "isotope": "51V", "quadrupole_coupling_size_MHz": 14.2, "highest_NQR_line_MHz": 3.03}, "V2": {"Vzz_1e21_V_per_m2": 5.7, "asymmetry": 0.99, "isotope": "51V", "quadrupole_coupling_size_MHz": 7.17, "highest_NQR_line_MHz": 1.38}, "V3": {"Vzz_1e21_V_per_m2": -3.49, "asymmetry": 0.85, "Vzz_axis": "at 66° to its shortest bond (to O)", "isotope": "51V", "quadrupole_coupling_size_MHz": 4.39, "highest_NQR_line_MHz": 0.868}, "V4": {"Vzz_1e21_V_per_m2": -6.95, "asymmetry": 0.45, "Vzz_axis": "at 15° to its shortest bond (to O)", "isotope": "51V", "quadrupole_coupling_size_MHz": 8.74, "highest_NQR_line_MHz": 1.83}, "V5": {"Vzz_1e21_V_per_m2": 3.16, "asymmetry": 0.37, "Vzz_axis": "at 25° to its shortest bond (to O)", "isotope": "51V", "quadrupole_coupling_size_MHz": 3.97, "highest_NQR_line_MHz": 0.838}, "V6": {"Vzz_1e21_V_per_m2": -3.98, "asymmetry": 0.87, "Vzz_axis": "at 20° to its shortest bond (to O)", "isotope": "51V", "quadrupole_coupling_size_MHz": 5.01, "highest_NQR_line_MHz": 0.986}, "V7": {"Vzz_1e21_V_per_m2": -5.46, "asymmetry": 0.52, "Vzz_axis": "at 29° to its shortest bond (to O)", "isotope": "51V", "quadrupole_coupling_size_MHz": 6.87, "highest_NQR_line_MHz": 1.43}, "V8": {"Vzz_1e21_V_per_m2": 4.66, "asymmetry": 0.7, "Vzz_axis": "at 85° to its shortest bond (to O)", "isotope": "51V", "quadrupole_coupling_size_MHz": 5.87, "highest_NQR_line_MHz": 1.19}, "V9": {"Vzz_1e21_V_per_m2": -4.71, "asymmetry": 0.57, "Vzz_axis": "at 27° to its shortest bond (to O)", "isotope": "51V", "quadrupole_coupling_size_MHz": 5.93, "highest_NQR_line_MHz": 1.23}, "O1": {"Vzz_1e21_V_per_m2": -3.33, "asymmetry": 0.66, "isotope": "17O", "quadrupole_coupling_size_MHz": 2.06, "highest_NQR_line_MHz": 0.577}, "O2": {"Vzz_1e21_V_per_m2": -1.78, "asymmetry": 0.33, "isotope": "17O", "quadrupole_coupling_size_MHz": 1.1, "highest_NQR_line_MHz": 0.324}, "O3": {"Vzz_1e21_V_per_m2": 3.18, "asymmetry": 0.57, "isotope": "17O", "quadrupole_coupling_size_MHz": 1.97, "highest_NQR_line_MHz": 0.56}, "O4": {"Vzz_1e21_V_per_m2": -6.7, "asymmetry": 0.5, "isotope": "17O", "quadrupole_coupling_size_MHz": 4.15, "highest_NQR_line_MHz": 1.19}, "O5": {"Vzz_1e21_V_per_m2": 3.18, "asymmetry": 0.19, "isotope": "17O", "quadrupole_coupling_size_MHz": 1.97, "highest_NQR_line_MHz": 0.586}, "O6": {"Vzz_1e21_V_per_m2": 4.95, "asymmetry": 0.66, "isotope": "17O", "quadrupole_coupling_size_MHz": 3.07, "highest_NQR_line_MHz": 0.857}, "O7": {"Vzz_1e21_V_per_m2": -4.25, "asymmetry": 0.33, "isotope": "17O", "quadrupole_coupling_size_MHz": 2.63, "highest_NQR_line_MHz": 0.773}, "O8": {"Vzz_1e21_V_per_m2": -3.29, "asymmetry": 0.18, "isotope": "17O", "quadrupole_coupling_size_MHz": 2.04, "highest_NQR_line_MHz": 0.607}, "O9": {"Vzz_1e21_V_per_m2": 4.01, "asymmetry": 0.47, "isotope": "17O", "quadrupole_coupling_size_MHz": 2.48, "highest_NQR_line_MHz": 0.716}, "O10": {"Vzz_1e21_V_per_m2": 4.49, "asymmetry": 0.81, "isotope": "17O", "quadrupole_coupling_size_MHz": 2.78, "highest_NQR_line_MHz": 0.758}, "O11": {"Vzz_1e21_V_per_m2": -2.97, "asymmetry": 0.45, "isotope": "17O", "quadrupole_coupling_size_MHz": 1.84, "highest_NQR_line_MHz": 0.533}, "O12": {"Vzz_1e21_V_per_m2": 4.67, "asymmetry": 0.82, "isotope": "17O", "quadrupole_coupling_size_MHz": 2.89, "highest_NQR_line_MHz": 0.787}, "O13": {"Vzz_1e21_V_per_m2": 4.06, "asymmetry": 0.35, "isotope": "17O", "quadrupole_coupling_size_MHz": 2.51, "highest_NQR_line_MHz": 0.737}, "O14": {"Vzz_1e21_V_per_m2": 1.95, "asymmetry": 0.47, "isotope": "17O", "quadrupole_coupling_size_MHz": 1.21, "highest_NQR_line_MHz": 0.348}, "O15": {"Vzz_1e21_V_per_m2": -2.78, "asymmetry": 0.63, "isotope": "17O", "quadrupole_coupling_size_MHz": 1.72, "highest_NQR_line_MHz": 0.484}, "O16": {"Vzz_1e21_V_per_m2": 3.87, "asymmetry": 1.0, "isotope": "17O", "quadrupole_coupling_size_MHz": 2.4, "highest_NQR_line_MHz": 0.634}, "O17": {"Vzz_1e21_V_per_m2": 2.95, "asymmetry": 0.26, "isotope": "17O", "quadrupole_coupling_size_MHz": 1.83, "highest_NQR_line_MHz": 0.541}, "O18": {"Vzz_1e21_V_per_m2": 3.54, "asymmetry": 0.91, "isotope": "17O", "quadrupole_coupling_size_MHz": 2.19, "highest_NQR_line_MHz": 0.589}, "O19": {"Vzz_1e21_V_per_m2": 3.04, "asymmetry": 0.68, "isotope": "17O", "quadrupole_coupling_size_MHz": 1.88, "highest_NQR_line_MHz": 0.524}, "O20": {"Vzz_1e21_V_per_m2": 4.3, "asymmetry": 0.51, "isotope": "17O", "quadrupole_coupling_size_MHz": 2.66, "highest_NQR_line_MHz": 0.763}, "O21": {"Vzz_1e21_V_per_m2": 4.79, "asymmetry": 0.38, "isotope": "17O", "quadrupole_coupling_size_MHz": 2.96, "highest_NQR_line_MHz": 0.866}, "O22": {"Vzz_1e21_V_per_m2": -2.71, "asymmetry": 0.86, "isotope": "17O", "quadrupole_coupling_size_MHz": 1.68, "highest_NQR_line_MHz": 0.453}}}, "ground_state": {"method": "r²SCAN+U", "program": "dft", "energy_above_hull_meV_per_atom": 80, "magnetic_order": "ferromagnetic", "kind_of_order_is_decided_in_this_method": false}, "notes_on_the_results": {"notes": ["By Löwdin's projections, V1's d orbitals hold 3.17 electrons, and dxy + dx²−y² − (dxz + dyz)/2 − dz² is +0.43, with z along the axis of Vzz; V2's d orbitals hold 3.23 electrons, and dxy + dx²−y² − (dxz + dyz)/2 − dz² is +0.20, with z along the axis of Vzz; V4's d orbitals hold 3.15 electrons, and dxy + dx²−y² − (dxz + dyz)/2 − dz² is −0.15, with z along the axis of Vzz. These counts move charge from anions to cations, so they compare only between sites with like neighbours, and to about 0.03 electron. A positive imbalance makes Vzz more positive, but uneven p orbitals, which aren't counted, often outweigh it.", "Where the asymmetry is near 1, Vzz's sign and axis say little.", "The remaining notes are on the crystal's structure and ground state.", "The crystal's relaxation moved far from the starting structure.", "Started from a learned potential's guess instead, DFT relaxes the crystal into another form, with space group P2_1/c and 15.01 Å³ per atom, which is 32 meV per atom lower, and which the energy above the hull doesn't count.", "The magnetic order is undecided, since the lowest states are too close to rank with confidence.", "The electrons with a U may settle in several states, and this is the lowest that a search found in this cell."]}, "run_times": {"this_property": ["r²SCAN+U single point with electric field gradients (62 atoms, 48 k-points, spin-polarised): 3.3 min on 16 vCPUs (AMD EPYC).", "r²SCAN+U single point (62 atoms, 48 k-points, spin-polarised): 7.7 min on 16 vCPUs (Intel Xeon).", "Together these used 2.9 vCPU-hours."]}}